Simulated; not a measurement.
{"material": "amorphous SiO₂/largely crystalline HfO₂ with an oxide layer of 75% Sc and 25% V", "family": "dipole layers between amorphous silica and largely crystalline hafnia", "design": {"dopant": "V", "codopant": "Sc", "share": 75}, "added_cations_1e14_per_cm2": {"Sc": 5.44, "V": 1.81}, "method": "Learned potentials made this structure. NEP89 quenched the two films, and PET-MAD relaxed them, and then, with every mass set to 25 u, melted the middle of the stack at 5000 K, held it at 3200 K for 4.5 ps, cooled it to 1400 K in 9 ps and then to 100 K, and relaxed it. r²SCAN at 500 eV (PAW, Γ point, dipole correction) then relaxed it for up to 12 steps, towards 0.12 eV/Å. Atoms tagged 0 stayed where the potentials put them, and those tagged 2 moved as one body. The undoped stacks' and crystalline oxides' values were calculated beforehand in the DFT code, with the same PAW files. A threshold shift is the vacuum step of a blank, which is the same stack with a layer of HfO₂, less this stack's.", "check_against_measurements": "This method missed its check: for six elements, differences between mean shifts were 0.32 V off, where 0.25 was allowed and predicting no change gives 0.44. That supports a large change's direction, and not its size. The other quantities are unchecked. Measured with Sc alone, in other stacks: −0.05 V for a whole film of its oxide, with fixed charge taken out (Adachi et al., ECS Transactions 11(4), 157, 2007). No measured shift was compared for V.", "limits": "There is no silicon channel, gate metal or fixed charge, and the layer was put at the interface by hand. The potentials have no explicit long-range electrostatics. PET-MAD's energies favour large dipoles more than r²SCAN's do, so it probably exaggerates differences between layers. The slab's free faces can set its gap. The melt's height is fixed by an assumed volume for each oxide, which the added thickness mostly repeats.", "note": "This is one small glass. Its step scatters from glass to glass by 0.6 to 1.2 V, depending on the layer, so only the mean of many is a prediction. A state's shares are as the DFT code divides it among the atoms, and another division would give other shares.", "zero_of_the_shifts": "The blank only adds HfO₂ to HfO₂, which should shift nothing, yet its vacuum step lies 0.26 ± 0.05 V from that of the stack with no layer, for an unknown cause. So the zero of these shifts is unsure by about that much, and those from the blank were mostly more negative than the measured ones. This layer's mean shift is negative from the blank and positive from the stack with no layer, so the calculation doesn't show which way it moves a threshold.", "threshold_shift_of_all_cells_V": {"mean": -0.195, "standard_error": 0.083, "cells": 126, "mean_from_the_stack_with_no_layer": 0.074}, "r2SCAN": {"vacuum_step_hafnia_less_silica_eV": -1.642, "slab_gap_eV": 2.267, "highest_filled_state_shares": {"O": 0.94, "Si": 0.0, "Hf": 0.03, "V": 0.0, "Sc": 0.03}, "lowest_empty_state_shares": {"O": 0.26, "Si": 0.01, "Hf": 0.01, "V": 0.68, "Sc": 0.04}, "threshold_shift_V": 0.626, "largest_force_left_eV_per_angstrom": 0.101, "dopants": {"Sc": {"effective_coordination_number": 4.44, "oxygen_bond_angstrom": 2.062, "share_of_its_oxygens_on_Si": 0.52, "share_of_its_oxygens_on_Hf": 0.24}, "V": {"effective_coordination_number": 3.61, "oxygen_bond_angstrom": 1.701, "share_of_its_oxygens_on_Si": 0.25, "share_of_its_oxygens_on_Hf": 0.25}}, "Si_O_Si_bridges": 42, "oxygens_on_one_Si": 12, "O_O_bonds": 0}, "structure_from_the_learned_potentials": {"cell_angstrom": [10.5, 10.5, 29.0], "elements": "O Si O O O Si Si Si Si O O Si O O O O Si O O O O O O Si O Si O O O O O Si O O O O Si O O Si O O Si O Si Si O O O Si Si Si Si O Si Si O Si O O O Si Si O O O O O O O O O O Hf O O O Hf Hf Hf O O O Hf O O O O Hf Hf Hf Hf O Hf Hf O O O O O Hf Hf O O O Hf Hf Hf O O O O O O O Hf O O O O O O O Hf O O Hf Hf Hf O O Hf O O O O Hf O O O O O O Hf O V O O Sc O O Sc O O O O O O O O Sc O Sc V Sc Sc", "tags": "1001110111111100000110001101011101111010101110000101000111010000011100012222111221212111111121221122212122212222111211122112121221112211221122121111111111111111111111", "positions_angstrom": [[4.835, 9.798, 12.175], [4.524, 10.298, 5.807], [1.972, 4.996, 6.353], [3.537, 10.498, 9.92], [2.269, 5.793, 10.816], [3.978, 3.083, 12.268], [3.104, 3.962, 6.923], [6.527, 3.702, 13.644], [6.337, 9.211, 12.208], [1.009, 8.555, 10.059], [6.91, 8.85, 13.724], [0.908, 9.014, 11.59], [3.465, 1.583, 11.968], [7.476, 4.708, 10.811], [4.598, 0.019, 7.445], [3.506, 0.895, 5.144], [0.924, 6.164, 6.818], [7.426, 4.479, 6.2], [9.435, 8.549, 8.517], [0.018, 2.492, 14.175], [7.377, 10.317, 11.697], [1.912, 10.171, 6.749], [0.801, 6.593, 8.387], [9.848, 1.529, 6.151], [0.976, 7.663, 12.523], [3.525, 6.726, 14.91], [3.828, 8.836, 5.583], [9.293, 1.693, 11.888], [4.62, 3.964, 6.256], [3.006, 3.711, 13.374], [4.591, 6.348, 9.96], [10.418, 7.536, 9.36], [3.237, 8.404, 8.102], [8.618, 6.558, 13.36], [6.163, 5.235, 13.59], [3.1, 6.562, 13.324], [3.545, 0.068, 11.544], [7.57, 10.186, 7.4], [6.37, 3.109, 15.154], [2.565, 8.672, 6.627], [9.967, 9.699, 11.828], [9.697, 3.078, 6.558], [9.108, 2.213, 13.413], [6.371, 7.782, 11.425], [5.843, 7.366, 9.909], [2.15, 1.126, 6.027], [9.974, 0.565, 7.464], [9.91, 5.659, 6.434], [6.497, 2.114, 6.787], [3.534, 5.122, 9.933], [7.138, 0.727, 6.217], [8.87, 0.259, 11.28], [8.919, 4.444, 6.906], [8.658, 4.427, 8.524], [4.135, 9.626, 8.73], [7.29, 4.977, 9.252], [5.438, 8.813, 9.302], [1.848, 6.222, 12.318], [6.092, 4.233, 8.402], [2.167, 9.887, 12.052], [2.488, 2.455, 6.923], [8.942, 10.105, 8.282], [6.124, 3.7, 6.859], [1.508, 7.546, 6.144], [8.492, 1.073, 5.372], [6.996, 6.599, 9.071], [8.825, 0.354, 9.694], [9.686, 6.657, 10.481], [3.309, 4.565, 8.388], [6.03, 0.002, 5.271], [0.724, 1.404, 5.294], [5.549, 2.862, 12.684], [3.535, 2.694, 22.038], [5.285, 3.811, 22.32], [0.038, 5.221, 21.838], [5.278, 5.182, 23.788], [6.951, 6.628, 18.032], [6.952, 0.08, 19.666], [7.044, 5.362, 19.689], [7.038, 1.228, 23.429], [7.036, 10.471, 21.847], [8.613, 1.268, 19.681], [1.784, 10.432, 23.801], [5.187, 2.719, 18.716], [7.032, 7.945, 22.03], [0.4, 1.641, 18.576], [1.882, 3.959, 20.176], [0.494, 5.899, 15.57], [3.532, 5.494, 19.701], [3.603, 10.464, 19.71], [0.018, 5.64, 19.733], [7.28, 1.647, 16.048], [3.523, 5.222, 21.838], [9.038, 2.909, 18.622], [8.788, 3.81, 22.322], [8.782, 5.184, 23.789], [5.307, 1.264, 20.109], [1.8, 6.489, 19.669], [8.79, 10.432, 23.799], [5.285, 10.432, 23.802], [5.282, 9.062, 22.329], [1.881, 3.038, 18.326], [3.532, 10.47, 21.845], [5.016, 7.207, 15.201], [0.037, 2.695, 22.04], [3.528, 6.473, 23.423], [1.786, 3.812, 22.326], [10.37, 10.442, 19.588], [0.037, 10.472, 21.841], [0.031, 7.946, 22.033], [5.289, 2.375, 23.849], [1.778, 7.625, 23.853], [8.831, 4.129, 20.226], [5.316, 6.545, 20.009], [5.194, 9.195, 20.136], [3.536, 1.225, 23.429], [7.717, 10.162, 16.187], [3.306, 1.596, 18.593], [5.305, 4.047, 20.221], [1.788, 2.374, 23.856], [5.283, 7.622, 23.851], [8.262, 1.111, 14.255], [0.095, 4.231, 18.273], [7.03, 6.475, 23.418], [1.544, 2.929, 16.306], [7.028, 5.221, 21.834], [5.32, 7.822, 18.46], [8.783, 9.063, 22.325], [0.037, 1.223, 23.429], [3.911, 9.456, 17.866], [8.721, 9.24, 20.175], [8.681, 7.969, 18.338], [7.039, 2.696, 22.035], [8.778, 7.624, 23.85], [3.67, 6.769, 18.018], [6.375, 1.293, 17.809], [1.781, 9.063, 22.326], [3.531, 7.945, 22.039], [9.919, 9.546, 17.935], [10.389, 6.9, 18.018], [1.782, 5.183, 23.8], [8.786, 2.375, 23.856], [8.706, 6.619, 19.903], [0.031, 6.476, 23.423], [1.776, 0.079, 16.244], [8.288, 9.247, 14.939], [6.932, 9.146, 18.282], [7.095, 3.732, 18.364], [9.01, 5.402, 11.829], [2.561, 7.958, 15.637], [3.992, 3.882, 10.846], [1.57, 4.21, 14.652], [1.76, 9.717, 20.069], [2.945, 5.441, 15.696], [8.179, 3.574, 13.276], [8.298, 7.697, 15.722], [9.924, 9.331, 14.596], [4.246, 10.276, 15.254], [3.679, 4.078, 18.195], [9.022, 2.28, 16.668], [6.794, 6.817, 14.403], [0.654, 5.286, 12.94], [1.692, 6.593, 17.105], [3.161, 9.63, 16.222], [10.232, 7.104, 14.305], [0.318, 1.458, 15.935]]}, "structure_after_r2SCAN": {"cell_angstrom": [10.5, 10.5, 29.0], "elements": "O Si O O O Si Si Si Si O O Si O O O O Si O O O O O O Si O Si O O O O O Si O O O O Si O O Si O O Si O Si Si O O O Si Si Si Si O Si Si O Si O O O Si Si O O O O O O O O O O Hf O O O Hf Hf Hf O O O Hf O O O O Hf Hf Hf Hf O Hf Hf O O O O O Hf Hf O O O Hf Hf Hf O O O O O O O Hf O O O O O O O Hf O O Hf Hf Hf O O Hf O O O O Hf O O O O O O Hf O V O O Sc O O Sc O O O O O O O O Sc O Sc V Sc Sc", "tags": "1001110111111100000110001101011101111010101110000101000111010000011100012222111221212111111121221122212122212222111211122112121221112211221122121111111111111111111111", "positions_angstrom": [[4.756, 9.863, 12.173], [4.524, 10.298, 5.807], [1.972, 4.996, 6.353], [3.466, 10.466, 9.905], [2.168, 5.765, 10.801], [3.809, 3.032, 12.243], [3.104, 3.962, 6.923], [6.309, 3.584, 13.648], [6.226, 9.212, 12.19], [0.967, 8.513, 10.088], [6.757, 8.857, 13.715], [0.831, 8.956, 11.617], [3.232, 1.565, 11.905], [7.455, 4.604, 10.806], [4.598, 0.019, 7.445], [3.506, 0.895, 5.144], [0.924, 6.164, 6.818], [7.426, 4.479, 6.2], [9.435, 8.549, 8.517], [-0.204, 2.434, 14.202], [7.31, 10.231, 11.61], [1.912, 10.171, 6.749], [0.801, 6.593, 8.387], [9.848, 1.529, 6.151], [0.836, 7.59, 12.531], [3.348, 6.64, 14.909], [3.828, 8.836, 5.583], [9.151, 1.658, 11.906], [4.62, 3.964, 6.256], [2.848, 3.662, 13.353], [4.504, 6.339, 9.976], [10.389, 7.512, 9.356], [3.237, 8.404, 8.102], [8.449, 6.455, 13.28], [5.921, 5.113, 13.597], [2.951, 6.481, 13.318], [3.431, 0.049, 11.527], [7.57, 10.186, 7.4], [6.091, 2.946, 15.132], [2.565, 8.672, 6.627], [9.908, 9.678, 11.842], [9.697, 3.078, 6.558], [8.9, 2.118, 13.438], [6.202, 7.732, 11.5], [5.766, 7.335, 9.946], [2.15, 1.126, 6.027], [9.974, 0.565, 7.464], [9.91, 5.659, 6.434], [6.497, 2.114, 6.787], [3.453, 5.112, 9.938], [7.138, 0.727, 6.217], [8.805, 0.22, 11.268], [8.919, 4.444, 6.906], [8.658, 4.427, 8.524], [4.135, 9.626, 8.73], [7.282, 4.951, 9.263], [5.418, 8.8, 9.334], [1.712, 6.153, 12.302], [6.092, 4.233, 8.402], [2.115, 9.787, 12.081], [2.488, 2.455, 6.923], [8.942, 10.105, 8.282], [6.124, 3.7, 6.859], [1.508, 7.546, 6.144], [8.492, 1.073, 5.372], [6.953, 6.574, 9.154], [8.836, 0.354, 9.689], [9.634, 6.614, 10.446], [3.309, 4.565, 8.388], [6.03, 0.002, 5.271], [0.724, 1.404, 5.294], [5.368, 2.746, 12.649], [3.23, 2.563, 21.995], [4.98, 3.68, 22.276], [-0.266, 5.09, 21.795], [4.974, 5.051, 23.745], [6.68, 6.484, 18.0], [6.663, -0.056, 19.619], [6.757, 5.229, 19.647], [6.733, 1.097, 23.386], [6.731, 10.34, 21.804], [8.333, 1.124, 19.632], [1.479, 10.3, 23.758], [4.887, 2.578, 18.678], [6.728, 7.814, 21.987], [0.104, 1.487, 18.458], [1.561, 3.832, 20.145], [0.309, 5.792, 15.515], [3.252, 5.366, 19.662], [3.31, 10.322, 19.668], [-0.275, 5.483, 19.685], [7.002, 1.47, 15.999], [3.219, 5.091, 21.795], [8.727, 2.768, 18.572], [8.484, 3.678, 22.279], [8.477, 5.053, 23.746], [5.02, 1.131, 20.062], [1.509, 6.341, 19.594], [8.486, 10.301, 23.756], [4.981, 10.301, 23.759], [4.978, 8.931, 22.286], [1.586, 2.913, 18.303], [3.227, 10.339, 21.802], [4.841, 7.136, 15.187], [-0.267, 2.564, 21.997], [3.224, 6.342, 23.38], [1.481, 3.681, 22.283], [10.083, 10.311, 19.538], [-0.268, 10.341, 21.798], [-0.273, 7.815, 21.99], [4.984, 2.244, 23.806], [1.473, 7.494, 23.81], [8.54, 3.987, 20.186], [5.034, 6.415, 19.96], [4.904, 9.06, 20.092], [3.232, 1.094, 23.386], [7.605, 10.029, 16.238], [2.999, 1.467, 18.589], [4.998, 3.909, 20.176], [1.483, 2.243, 23.813], [4.978, 7.491, 23.808], [8.075, 0.964, 14.24], [-0.213, 4.072, 18.233], [6.726, 6.344, 23.375], [1.313, 2.849, 16.292], [6.723, 5.09, 21.791], [5.052, 7.684, 18.405], [8.479, 8.932, 22.282], [-0.267, 1.092, 23.386], [3.629, 9.343, 17.819], [8.437, 9.107, 20.131], [8.411, 7.82, 18.32], [6.735, 2.565, 21.992], [8.474, 7.494, 23.807], [3.388, 6.65, 17.989], [6.104, 1.16, 17.773], [1.476, 8.932, 22.283], [3.226, 7.814, 21.996], [9.684, 9.369, 17.913], [10.091, 6.726, 17.965], [1.477, 5.052, 23.757], [8.482, 2.244, 23.813], [8.422, 6.482, 19.883], [-0.274, 6.346, 23.38], [1.536, -0.004, 16.166], [8.123, 9.144, 14.943], [6.655, 9.009, 18.24], [6.796, 3.604, 18.344], [8.989, 5.316, 11.783], [2.36, 7.872, 15.605], [3.886, 3.865, 10.847], [1.391, 4.122, 14.638], [1.468, 9.594, 20.039], [2.756, 5.357, 15.684], [7.955, 3.459, 13.327], [8.064, 7.554, 15.634], [9.757, 9.166, 14.575], [4.051, 10.22, 15.246], [3.377, 3.955, 18.164], [8.707, 2.177, 16.621], [6.587, 6.753, 14.247], [0.51, 5.196, 12.877], [1.449, 6.485, 17.087], [2.929, 9.555, 16.164], [10.029, 7.024, 14.274], [0.063, 1.389, 15.959]]}, "run_times": ["melt and quench of 2 cells with the learned potential PET-MAD, 64 runs (166 atoms): 2,687 to 6,491 s each on 4 vCPUs (AMD EPYC, Intel Xeon).", "r²SCAN relaxation, 128 runs (166 atoms): 112 to 1,077 s each on 16 vCPUs (AMD EPYC, Intel Xeon).", "HSE06 single point, 4 runs (166 atoms): 555 to 1,062 s each on 16 vCPUs (AMD EPYC, Intel Xeon)."]}